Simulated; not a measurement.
{"film": "amorphous In–Ga–Zn oxide (In:Ga:Zn = 2:1:1)", "defect": "an oxygen vacancy", "method": "Plane-wave PAW DFT in VASP 6.6.1, with the potentials In_d, Ga_d_GW, Zn, O and H, at 450 eV, in a periodic amorphous cell of about 72 metal atoms, made self-consistent at the one k-point (¼, ¼, ¼). Each run begins with a rough one in PBEsol, which in a charged cell gives a BRMIX warning, as it starts from neutral atoms. Every run is a single point at a structure that r²SCAN relaxed in our DFT code, in a cell that a learned potential had quenched. A defect's structure is a minimum from a search about one site. It needn't be the lowest there, nor its charge the stable one. The cell has one defect for about 100 O, and a uniform background cancels any charge. Its O are matched to the perfect film's by the least movement, which also names any vacant site, and a distance from the defect is from the nearest of that site and its H. The O K edge is the absorption of X-rays by one O's 1s electron, in the dipole approximation, as the mean of three polarisations. The cell is made self-consistent, without spin, with a whole 1s electron or half of one taken from that O and from the cell, in the meta-GGA r²SCAN or LAK. With that density held, the empty levels are found at four special k-points. A line's energy is its level, plus the cost in total energy of the whole hole in the same functional, plus one constant for each method, which puts crystalline ZnO's highest peak at 537.6 eV, the median of seven published spectra, which span 1.1 eV. Lines are Gaussians, 1 eV wide at half height, and there are no vibrations or excitations of a second electron. Everything is for 528 to 548 eV. The edge is where the cross-section first reaches 0.25 Mb, the mean energy is weighted by it, and a peak is a maximum that stands out by 3% of the highest. An initial-state shift is the depth of r²SCAN's 1s level with no hole, less the mean in the perfect cell. For that, the levels of the half of the atoms that lie furthest from the defect are aligned with the perfect cell's. The O is the hydroxyl's, or at a vacancy the one within 4 Å whose level the vacancy changes most, up or down. It's compared with the O at the same site of the perfect film. A film's spectrum would be the mean over all its O. The initial-state shifts aren't corrected for the charged defect's periodic images or background. In, Ga and Zn count as bonded to O within 2.65, 2.35 and 2.5 Å, and to H within 2.45, 2.2 and 2.25, and H to O within 1.3.", "film's_making": "The film is modelled by 8 cubic, periodic and stoichiometric cells of 171 atoms, with no surface and no hydrogen of their own. A learned potential cooled each from a melt, at 10 K/ps from 1,900 to 700 K, at no pressure. r²SCAN relaxed the cells to zero pressure, though a cube keeps a shear stress of about 1 GPa, and aged them: it put a vacancy (neutral, and +2) or a proton at each O, or a hydride beside each metal atom, relaxed, undid that and relaxed again, and kept any form that was over 0.04 eV lower with no O–O or metal–metal bond. A wider search can still find lower ones. A sputtered or ALD film isn't made so, and its structure may differ.", "known_errors": "At three sites in r²SCAN with a whole hole, a 3×3×3 mesh in place of the four k-points changed the cross-section by 1% on average, and moved the edge and peaks by at most 0.1 eV, though a faint peak can come or go. No larger cell was tried, and no second code has repeated a spectrum.", "lab_check": "Six measured peaks of crystalline β-Ga₂O₃, In₂O₃ and Mg(OH)₂ were compared with our nearest ones. On the scale that we had fixed beforehand, from the highest peaks of ZnO and MgO, r²SCAN's with a whole hole were 1.0 eV off on average, or 30% of the peaks' spacing, which misses our bar of 15%. That matched different peaks of MgO, so after seeing the spectra we set the scale here on ZnO alone. On it the miss is 0.5 eV (15%) with a whole hole in either functional, which is no fresh test. Half a hole does as well on the oxides, but gives no separate first peak in the hydroxide. The heights weren't checked, and we found no measured spectrum of a film like these or of a defect.", "series": "O K edges: oxygen vacancies in amorphous In–Ga–Zn oxide (In:Ga:Zn = 2:1:1)", "cell": {"name": "cell 4, site 79", "atoms_with_no_defect": "In36 Ga18 Zn18 O99", "side_Å": 13.0, "film's_density_g/cm³": 6.1}, "charge": "+2", "metals_about_the_vacant_site_in_the_perfect_film": "In2Ga", "atoms_within_4_Å_of_the_defect_or_described_below,_by_their_numbers_in_this_cell,_xyz_in_Å": "the vacant site: 0.00 0.00 0.00; O 142: -0.24 0.71 -2.09; In 12: -0.43 -1.48 1.60; Ga 42: 1.20 -0.34 -2.34; Zn 61: 2.49 0.45 0.80; O 146: 1.02 1.94 1.52; In 29: -1.06 2.23 1.04; O 95: -2.07 -1.72 0.33; O 99: 2.58 -0.30 -1.05; O 156: 1.70 -1.37 1.76; Zn 56: -2.77 0.10 -1.11; O 90: -0.59 0.22 2.94; O 127: -2.73 1.34 0.39; O 98: 1.20 -2.10 -2.69; Ga 52: 0.79 1.44 3.29; Zn 54: -2.13 -2.78 -1.28; O 81: -2.43 -1.31 -2.51; O 155: -0.61 3.71 -0.35; In 26: -1.09 2.91 -2.24; O 114: 3.19 2.23 -0.06; O 129: -2.70 1.61 -2.47", "O": "atom 95", "is": "the most changed O within 4 Å", "neighbours_(and_how_many_O_each_metal_has)": "Zn at 1.93 Å (4 O), In at 2.09 Å (4 O), In at 2.29 Å (5 O), Zn at 2.42 Å (5 O)", "from_the_defect_Å": 2.71, "in_the_perfect_film": "Zn at 1.88 Å (4 O), In at 2.15 Å (5 O), In at 2.19 Å (5 O)", "moved_from_there_Å": 0.27, "initial-state_shift_in_r²SCAN_eV": 0.53, "of_which_the_change_from_the_perfect_film_eV": 0.69, "absorption_in_the_perfect_film": {"cross-section_in_Mb_at_every_0.5_eV_from_528_eV": {"r²SCAN, whole hole": "0.00 0.00 0.00 0.00 0.01 0.04 0.12 0.31 0.61 0.83 1.04 1.09 0.96 0.76 0.64 0.66 0.66 0.64 0.59 0.57 0.60 0.55 0.47 0.43 0.42 0.47 0.52 0.46 0.39 0.37 0.39 0.40 0.38 0.38 0.38 0.39 0.35 0.32 0.32 0.32 0.33", "r²SCAN, half a hole": "0.00 0.00 0.00 0.01 0.04 0.09 0.18 0.33 0.50 0.76 1.07 1.19 1.07 0.89 0.86 0.86 0.83 0.77 0.72 0.75 0.76 0.68 0.59 0.53 0.53 0.61 0.63 0.55 0.47 0.45 0.47 0.46 0.44 0.45 0.46 0.43 0.37 0.35 0.34 0.35 0.38", "LAK, whole hole": "0.00 0.00 0.00 0.00 0.02 0.06 0.14 0.36 0.65 0.87 1.06 1.05 0.89 0.71 0.61 0.65 0.65 0.62 0.56 0.54 0.56 0.51 0.44 0.41 0.40 0.45 0.50 0.46 0.39 0.37 0.39 0.40 0.38 0.37 0.37 0.37 0.34 0.32 0.32 0.32 0.32"}, "peaks_in_eV_(and_Mb)": {"r²SCAN, whole hole": "533.3 (1.10), 541.0 (0.52), 543.4 (0.40)", "r²SCAN, half a hole": "533.4 (1.19), 537.7 (0.76), 540.8 (0.63)", "LAK, whole hole": "533.2 (1.08), 535.7 (0.65), 541.0 (0.50), 543.3 (0.40)"}, "edge_eV": {"r²SCAN, whole hole": 531.38, "r²SCAN, half a hole": 531.25, "LAK, whole hole": 531.29}, "mean_energy_eV": {"r²SCAN, whole hole": 538.14, "r²SCAN, half a hole": 538.23, "LAK, whole hole": 538.1}}, "absorption_with_the_defect": {"cross-section_in_Mb_at_every_0.5_eV_from_528_eV": {"r²SCAN, whole hole": "0.00 0.00 0.00 0.02 0.14 0.28 0.28 0.41 0.67 0.74 0.74 0.86 0.86 0.76 0.70 0.71 0.71 0.67 0.59 0.51 0.50 0.53 0.49 0.39 0.38 0.45 0.50 0.50 0.44 0.38 0.36 0.36 0.37 0.39 0.43 0.47 0.44 0.39 0.36 0.34 0.32", "r²SCAN, half a hole": "0.00 0.00 0.00 0.04 0.17 0.30 0.36 0.49 0.64 0.72 0.90 1.03 0.96 0.87 0.83 0.87 0.91 0.81 0.67 0.64 0.69 0.69 0.56 0.47 0.51 0.58 0.61 0.58 0.52 0.46 0.43 0.42 0.42 0.46 0.52 0.52 0.47 0.42 0.39 0.37 0.35", "LAK, whole hole": "0.00 0.00 0.00 0.06 0.23 0.28 0.26 0.46 0.70 0.72 0.74 0.86 0.82 0.70 0.67 0.70 0.69 0.64 0.56 0.48 0.48 0.50 0.45 0.36 0.36 0.42 0.50 0.50 0.44 0.38 0.36 0.36 0.37 0.39 0.44 0.47 0.44 0.38 0.35 0.33 0.31"}, "peaks_in_eV_(and_Mb)": {"r²SCAN, whole hole": "533.7 (0.89), 538.5 (0.53), 541.2 (0.51), 545.5 (0.47)", "r²SCAN, half a hole": "533.5 (1.03), 535.9 (0.91), 538.3 (0.71), 541.0 (0.61), 545.2 (0.53)", "LAK, whole hole": "530.3 (0.29), 532.2 (0.73), 533.6 (0.87), 535.6 (0.70), 538.5 (0.50), 541.2 (0.51), 545.5 (0.47)"}, "edge_eV": {"r²SCAN, whole hole": 530.33, "r²SCAN, half a hole": 530.27, "LAK, whole hole": 530.07}, "mean_energy_eV": {"r²SCAN, whole hole": 538.17, "r²SCAN, half a hole": 538.17, "LAK, whole hole": 538.1}}, "change_from_the_perfect_film_eV": {"edge": {"r²SCAN, whole hole": -1.05, "r²SCAN, half a hole": -0.98, "LAK, whole hole": -1.23}, "mean energy": {"r²SCAN, whole hole": 0.03, "r²SCAN, half a hole": -0.05, "LAK, whole hole": 0.01}}, "run_times": ["r²SCAN ground state, with core levels and field gradients, in VASP, 2 runs (170 to 171 atoms): 682 to 772 s each on 16 vCPUs (AMD EPYC).", "r²SCAN single point with a core hole, and its absorption at that density, in VASP, 2 runs (170 to 171 atoms): 1,893 to 2,228 s each on 16 vCPUs (Intel Xeon).", "r²SCAN single point with half a core hole, and its absorption at that density, in VASP, 2 runs (170 to 171 atoms): 2,215 to 2,689 s each on 16 vCPUs (AMD EPYC).", "LAK single point with a core hole, and its absorption at that density, in VASP, 2 runs (170 to 171 atoms): 1,675 to 2,126 s each on 16 vCPUs (AMD EPYC, Intel Xeon).", "LAK ground state, with core levels and field gradients, in VASP, 2 runs (170 to 171 atoms): 632 to 1,034 s each on 16 vCPUs (AMD EPYC, Intel Xeon)."]}